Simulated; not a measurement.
{"formula": "TiTeSe", "space_group": "C2/m", "property": "optical response and colour of a metal", "method": {"name": "r²SCAN+rVV10", "program": "dft", "known_error": "In our tests on 21 metals, its reflectance near 633 nm missed the measured one by 4 percentage points in the median, but by 19 to 28 in copper, TiN and AuAl₂, and in an earlier test by 38 in VN."}, "notes": ["The spectrum is that of independent particles, without local fields or spin–orbit coupling. The free electrons' damping isn't calculated, but taken as 0.1 eV. The transitions between bands are smeared by 0.1 eV, and their lifetimes, which would smooth peaks and dips, are left out.", "A reflectance is a flat surface's at normal incidence, and the colour is that of its mirror reflection in daylight. They and ε are means over polarisations. The film is free-standing and has that mean ε, and the sunlight is AM1.5G. The sphere is far smaller than the wavelength, and a value for a range is a mean over photon energy. The dip is the lowest clear local minimum from 390 to 750 nm, and its place is only rough.", "Local fields would change ε most for light polarised perpendicular to its layers.", "The lowest plasmon is taken as the first energy at which ε₁ rises through zero with an ε₂ under 2, or under 5 if that zero is sharp. The strongest peak of energy loss can lie far higher."], "structure": {"cell": {"a": 14.192, "b": 3.644, "c": 6.364, "beta": 115.11}, "sites": [["Ti", "4i", 0.2501, 0, 0.2351], ["Te", "4i", 0.3849, 0, 0.7065], ["Se", "4i", 0.1342, 0, 0.803]], "relaxed_in": "r²SCAN+rVV10", "starting_structure": "a calculated one from the Alexandria database"}, "values": {"unscreened_plasma_energy_of_free_electrons_eV": 1.85, "least_unscreened_plasma_energy_over_polarisations_eV": 0.76, "polarisation_of_plasmon_and_onset": "in the direction in which the crystal conducts best", "lowest_plasmon_eV": 6.48, "interband_onset_eV": null, "reflectance_percent": {"450 nm": 33, "550 nm": 32, "633 nm": 38, "650 nm": 40}, "permittivity_at_633_nm": {"ε1": 2.4, "ε2": 7.9}, "dip_in_reflectance": {"wavelength_nm": 540, "reflectance_percent": 31}, "interband_ε2": {"0.5 eV": 14, "0.75 eV": 25, "1 eV": 27, "1.25 eV": 22, "1.5 eV": 18, "2 eV": 7.6, "3 eV": 9.1, "5 eV": 5.7}, "colour_CIELAB": {"L*": 64, "a*": 5, "b*": 0, "C*": 5}, "sunlight_absorbed_by_an_opaque_piece_percent": 56, "daylight_through_a_10_nm_film_percent": 50, "width_of_hyperbolic_range_eV": 0.0, "absorption_of_a_small_sphere_in_water_um2_per_um3": {"400 to 700 nm": 15, "700 to 1350 nm": 5.9}, "mean_interband_ε2_from_800_to_2500_nm": 22}, "ground_state": {"method": "r²SCAN+rVV10", "program": "dft", "energy_above_hull_meV_per_atom": 0, "magnetic_order": "none"}, "notes_on_the_results": {"notes": ["The free electrons' plasma energy is 1.85 eV (2.3 along b, 2.1 along c and 0.8 perpendicular to the bc plane). The plasmon is given for light polarised in the direction in which the crystal conducts best. That polarisation's ε₁ first rises through zero at 0.45 eV, but with an ε₂ of 30 that is too damped to count as a plasmon. The lowest zero that is sharp, or has little loss, is the plasmon at 6.48 eV.", "Up to 8 eV, the mean ε₂ of the transitions between bands has local peaks of 27 at 1.0 eV and 13 at 3.8 eV. For light polarised in the direction in which the crystal conducts best, the ε₂ of the transitions between bands is already over 1 at 0.3 eV, the lowest energy that is looked at, so no onset is given. A clear window, in which it stays under 1 just above the plasmon, is looked for only where the plasmon lies under 5 eV.", "At 633 nm, by axis, ε is −0.96 + 7.0i along b, −0.53 + 11i along c and 8.6 + 6.0i perpendicular to the bc plane. Depending on the polarisation, the reflectance runs from 30 to 44%, a contrast of 14 points.", "Between 0.5 and 5 eV, a small sphere of it in water absorbs with its most prominent peak at 1.98 eV, where its cross-section for each volume is 17 μm² per μm³ and ε is −0.63 + 6.9i for the polarisation that absorbs most. By 5 eV that cross-section has risen further, to 77. The sphere's plasmon needs ε₁ near −3.5 and a small ε₂.", "From 4.93 eV to 6.49 eV, ε₁ is negative for one polarisation and positive for another, and that is the widest of several such stretches. But to count as hyperbolic it has to be larger in size than ε₂ in both, and no such range is 0.05 eV wide. Within that stretch it comes nearest at 6.37 eV, where ε is −0.57 + 2.2i along b and 0.86 + 3.4i nearly perpendicular to the bc plane."]}, "run_times": {"this_property": ["r²SCAN+rVV10 single point with independent-particle optics (6 atoms, 432 k-points, 97 bands, k·p interpolation between the k-points): 82 s on 4 vCPUs (AMD EPYC)."]}}